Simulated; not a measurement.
{"formula": "KAg2TaSe4", "space_group": "Ama2", "property": "Bader charges", "method": {"name": "r²SCAN+rVV10, with Bader's analysis of the density", "program": "our DFT code", "known_error": "In our tests on over 100 crystals, our DFT code's and VASP's mean charges of an element differed by 0.01 e in the median, and by about 0.3 e at most, in perchlorates, where our DFT code's match a calculation with all the electrons."}, "notes": ["Sites are numbered by element in the order of the structure's list, and are given only where an element's atoms differ by 0.05 e or more.", "A Bader charge is not an oxidation state: in a salt it's usually smaller, and in an alloy it also counts how the atoms share the space.", "Our own script averages the atoms' charges, and gives any maximum of the density on a bond between two like atoms of a non-metal or metalloid to those atoms.", "The values leave out spin–orbit coupling.", "The remaining notes are on the crystal's structure and ground state.", "r²SCAN+rVV10 puts Cu's and Ag's filled d levels too high, so such a compound's gap is typically 0.6 to 1.1 eV too narrow, and can close."], "values": {"mean_charges_e": {"K": 0.88, "Ag": 0.23, "Ta": 1.75, "Se": -0.77}, "charges_of_unlike_sites_e": {"Se1": -0.87, "Se2": -0.69, "Se3": -0.76}, "mean_basin_volumes_Å3": {"K": 25.4, "Ag": 22.8, "Ta": 15.2, "Se": 36.7}}, "structure": {"cell": {"a": 7.849, "b": 19.693, "c": 6.033}, "sites": [["K", "4b", 0.25, 0.1855, 0], ["Ag", "4a", 0, 0, 0.2824], ["Ag", "4b", 0.25, 0.3803, 0.2242], ["Ta", "4b", 0.25, 0.3839, 0.7231], ["Se", "4b", 0.25, 0.2808, 0.51], ["Se", "4b", 0.25, 0.4861, 0.4876], ["Se", "8c", -0.008, 0.3785, 0.949]], "relaxed_in": "r²SCAN+rVV10", "starting_structure": "a calculated one from the Materials Project"}, "ground_state": {"method": "r²SCAN+rVV10", "program": "our DFT code", "energy_above_hull_meV_per_atom": 18, "magnetic_order": "none"}, "run_times": {"this_property": ["Our DFT code, r²SCAN+rVV10 single point with Bader charges (16 atoms, 96 k-points): 26 s on 16 vCPUs (AMD EPYC)."]}}